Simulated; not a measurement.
{"formula": "Y3Al5O12", "space_group": "Ia-3d", "property": "an insulator's band gap by Slater's half-occupation idea, a semilocal stand-in for GW", "method": {"name": "the DFT-1/2 method, starting from the crystal as relaxed in r²SCAN", "program": "VASP 6.6.1; Quantum ESPRESSO 7.5 for the free atoms' tabulated potentials", "run_in": "PBEsol-1/2", "in_general": "Ferreira, Marques and Teles's method (2008) adds to PBEsol the change in an atom's potential on losing half an electron, cut off to give the widest gap. It is self-consistent, without spin–orbit coupling. Against Tran and Blaha's measured gaps (2017), ours average 0.3 eV too wide for 32 semiconductors (at worst 1.0), and too narrow for five wide-gap oxides (0.5), seven wide-gap halides (1.0), and copper(I) oxide and halides (0.9). Quantum ESPRESSO's atomic code gives that change in the potential, and VASP the levels. Our own scripts trim the change, add it to the PAW data, choose the shells and radii, and find the band edges.", "caveats": ["Its base functional and its rule for d shells were kept here partly because the alternatives overshot measured gaps further, and this crystal may have been among those compared."]}, "values": {"band_gap_in_PBEsol-1/2_in_eV": 7.28, "excess_of_the_least_direct_gap_over_the_band_gap_in_PBEsol-1/2_in_eV": 0}, "structure": {"cell": {"a": 12.01}, "sites": [["Y", "24c", 0.125, 0, 0.25], ["Al", "16a", 0, 0, 0], ["Al", "24d", 0.375, 0, 0.25], ["O", "96h", 0.0307, 0.0504, 0.6489]], "relaxed_in": "r²SCAN", "starting_structure": "a measured one from the Crystallography Open Database"}, "notes_on_the_results": {"notes": ["Band gap in PBEsol-1/2, by VASP, on the structure that r²SCAN gave: 7.28 eV, direct, at Γ.", "In plain PBEsol, the valence top's projection on the atoms' orbitals is 97% O p. Half an electron was taken from O 2p.", "The radius was scanned on a coarser k-mesh, where plain PBEsol gives a gap of 4.43 eV. With O 2p's potential cut off at 1.24, 1.45 and 1.70 Å, the gap is 6.80, 7.21 and 7.19 eV, so 1.55 Å was taken, at the peak of a curve through those.", "With the correction, the projection is 97% O p at the valence top, and 79% Y d and 15% O p at the conduction bottom.", "Band gap in r²SCAN itself, by our DFT code in the ground state: 5.10 eV, direct, at Γ."]}, "run_times": {"this_calculation": ["VASP, PBEsol-1/2 ground state and band-edge search, with the coarser runs that choose the correction (80 atoms, 3×3×3 k-mesh): 93 min on 16 vCPUs (AMD EPYC)."]}}